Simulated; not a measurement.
{"formula": "FeIn2SnO6", "space_group": "P1", "property": "effective masses", "method": {"name": "r²SCAN+U without spin–orbit coupling or phonons, as the bare bands' conductivity masses, averaged over each edge's carriers at 300 K", "program": "The DFT code and BoltzTraP2 26.3.1"}, "notes": ["A carrier's mass is the harmonic mean over directions.", "The distance to the next band is the least at one k-point, among the states within 0.1 eV of the edge.", "The moments are held in their order, which a real crystal may have lost at 300 K. Another order, even of nearly the same energy, can halve or double a heavy mass.", "Values are capped at 50 mₑ. A heavier mass is only rough, and the interpolation's noise can make it far too light.", "These masses can depend strongly on the U, and with the same U two codes differed by a quarter in one of our tests. Real carriers in such a crystal may hop as small polarons, which are left out.", "The remaining notes are on the crystal's structure and ground state.", "In our tests on oxides, the gap in r²SCAN with a U missed measured ones by 0.5 eV on average, and was about as often too wide as too narrow.", "r²SCAN+U can choose the wrong magnetic order, or give one to a crystal that really has none."], "caution": "Some of these results are doubtful; see the notes after them.", "structure": {"cell": {"a": 5.393, "b": 5.43, "c": 5.7, "alpha": 91.18, "beta": 117.46, "gamma": 119.51}, "sites": [["Fe", "1a", 0, 0, 0], ["In", "1a", 0.4266, 0.2122, 0.6457], ["In", "1a", 0.4328, 0.714, 0.1537], ["Sn", "1a", 0.0103, 0.5049, 0.5211], ["O", "1a", 0.1948, 0.7901, 0.3282], ["O", "1a", 0.1985, 0.8964, 0.819], ["O", "1a", 0.4985, 0.6102, 0.8137], ["O", "1a", 0.5308, 0.4052, 0.3261], ["O", "1a", 0.9176, 0.1231, 0.3179], ["O", "1a", 0.918, 0.311, 0.8142]], "relaxed_in": "r²SCAN+U (U = 2.5 eV on Fe)", "starting_structure": "a calculated one from the Alexandria database"}, "values": {"electron_mass_mₑ": 0.24, "electron_masses_by_direction_mₑ": {"at 12° from [101]": 0.23, "across that direction": 0.25}, "electron_density_of_states_mass_mₑ": 0.24, "effective_density_of_conduction_states_at_300_K_per_cm3": 2.9e+18, "distance_to_the_next_conduction_band_of_its_spin_eV": 2.97, "hole_mass_mₑ": "over 50", "hole_masses_by_direction_mₑ": {"at 26° from [01−1]": 30, "at 16° from the normal to the ab plane": "over 50", "at 12° from a": "over 50"}, "hole_density_of_states_mass_mₑ": 29, "effective_density_of_valence_states_at_300_K_per_cm3": 3.9e+21, "distance_to_the_next_valence_band_of_its_spin_eV": 1.12}, "ground_state": {"method": "r²SCAN+U", "program": "dft", "energy_above_hull_meV_per_atom": 27, "magnetic_order": "antiferromagnetic"}, "notes_on_the_results": {"notes": ["Holes: 30.4 mₑ at 26° from [01−1], 210 at 16° from the normal to the ab plane and 630 at 12° from a, with a harmonic mean of 76. Their density-of-states mass, with all bands and valleys, is 29.1 mₑ. At the edge's own wavevector, the next band of its spin lies 1.31 eV lower. Among the states within 0.1 eV of the edge, that vertical distance falls to about 1.12 eV.", "The gap of these bands, 0.29 eV, is well under HSE06's, 0.72, but HSE06 can overstate the gaps of such compounds, so either may be the nearer.", "The real crystal may be a metal, without these band edges.", "The magnetic cell is twice as large as the crystal's primitive cell. That folds the bands, so the next band can be the same one, brought from another wavevector.", "The remaining notes are on the crystal's structure and ground state.", "The lowest calculated mixture of competing phases rests on the fitted energy of Fe, with which that metal's compounds are usually off by 0.1 eV for each of its atoms, and seldom by over 0.3. Alloys and other metal-rich compounds of Fe are left out in r²SCAN+U, and one of them might lower the mixture."], "on_the_method": {"known_error": "We have no test on magnets or on bands as narrow as its holes', whose masses depend strongly on the functional and the U, and whose real carriers often hop as small polarons."}}, "run_times": {"this_property": ["r²SCAN+U single point with band energies, 6 runs (20 atoms, 196 k-points, spin-polarised): from 60 s (bands at 1 k-point) to 3.8 min (bands at 320 k-points) on 16 vCPUs (AMD EPYC), summing to 11 min.", "BoltzTraP2, band interpolation and Boltzmann transport (20 atoms, 4 bands, 400 irreducible k-points): 7 s on 4 vCPUs (AMD EPYC).", "Together these used 2.9 vCPU-hours."]}}